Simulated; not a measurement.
{"material": "amorphous Hf₅₀Nb₃₇Ta₁₃ oxide", "nominal_atomic_percent": {"Hf": 15.38, "Nb": 11.38, "O": 69.23, "Ta": 4.0}, "how_its_cells_were_made": "The learned potential PET-MAD-S 1.6 cooled 6 melts of about 104 atoms (starting temperature 4200 to 4500 K) at 92 to 290 K/ps, with its pressure corrected to DFT's, to 45% of their starting temperature, and then to 300 K in a few ps. VASP, in r²SCAN+rVV10 without spin, then relaxed each glass's atoms and volume at 0 K. Springs kept the hot anions from pairing. So fast a quench leaves more disorder than a real glass has, and the composition may really crystallise or unmix.", "cell": "Number 1 of 6. One cell's values scatter about the glass's.", "atoms_in_the_cell": {"Hf": 16, "Nb": 12, "O": 72, "Ta": 4}, "structure": {"method": "A learned potential's quench, last relaxed in r²SCAN+rVV10 by our DFT code.", "cubic_cell_side_angstrom": 10.911, "positions_angstrom": {"Hf": [[5.11, 4.85, 6.43], [6.47, 8.57, 3.56], [10.02, 4.09, 8.05], [1.93, 5.07, 6.32], [10.14, 9.17, 2.54], [6.93, 9.93, 8.61], [4.67, 7.26, 8.94], [1.9, 5.4, 9.51], [1.67, 1.46, 2.75], [1.66, 8.73, 10.71], [8.71, 9.69, 5.97], [9.72, 5.25, 0.41], [5.0, 3.54, 9.84], [6.37, 6.1, 0.71], [7.84, 0.52, 3.26], [3.68, 10.89, 8.39]], "Nb": [[3.36, 8.18, 5.68], [8.77, 6.25, 3.61], [9.35, 10.5, 10.58], [0.4, 8.2, 7.27], [10.09, 2.87, 4.85], [1.6, 1.7, 9.88], [5.0, 1.21, 1.91], [3.35, 4.13, 1.64], [2.63, 9.25, 2.84], [4.16, 1.89, 5.05], [5.58, 9.3, 0.52], [1.06, 6.43, 3.16]], "O": [[2.38, 10.42, 9.97], [10.18, 5.93, 2.27], [8.59, 2.88, 7.2], [4.55, 8.8, 4.25], [8.24, 6.4, 0.14], [3.53, 3.6, 5.74], [4.45, 8.34, 7.13], [0.89, 3.37, 9.23], [6.12, 7.73, 10.29], [6.84, 5.34, 5.59], [8.76, 5.6, 7.75], [7.92, 0.28, 7.16], [8.77, 1.31, 10.22], [0.43, 6.07, 10.61], [1.22, 8.13, 1.86], [8.96, 9.66, 8.98], [8.48, 2.07, 4.32], [3.45, 2.7, 3.04], [7.21, 10.05, 10.69], [9.15, 3.91, 9.85], [4.67, 5.26, 1.92], [5.98, 6.33, 7.67], [0.29, 3.72, 6.35], [2.62, 7.45, 3.68], [1.62, 7.17, 6.18], [4.66, 2.71, 0.85], [9.52, 7.81, 6.7], [5.75, 7.8, 1.8], [2.82, 7.25, 9.83], [3.74, 0.52, 6.3], [9.03, 10.77, 1.69], [0.19, 2.68, 3.33], [10.61, 9.23, 0.41], [9.16, 3.51, 1.42], [5.65, 0.48, 8.01], [2.16, 9.66, 4.78], [0.12, 0.66, 10.11], [6.63, 4.09, 0.22], [1.35, 5.15, 4.41], [9.38, 4.81, 4.64], [5.07, 5.58, 10.04], [4.8, 0.17, 0.38], [3.08, 4.18, 10.62], [8.37, 8.2, 2.59], [6.68, 2.21, 9.5], [0.64, 5.66, 7.89], [2.18, 1.44, 4.75], [9.49, 10.28, 4.14], [10.78, 1.28, 5.66], [7.35, 5.71, 2.65], [7.81, 7.57, 4.92], [5.81, 2.41, 6.01], [3.57, 1.84, 9.29], [2.22, 9.43, 7.18], [6.99, 1.69, 1.65], [3.5, 8.94, 1.13], [3.33, 5.25, 7.94], [5.72, 3.72, 7.98], [4.86, 9.4, 9.37], [7.19, 8.58, 7.2], [10.77, 9.91, 6.52], [3.46, 0.17, 2.7], [7.11, 10.13, 4.69], [10.59, 7.59, 3.96], [1.69, 0.98, 7.82], [1.03, 10.48, 2.59], [0.54, 8.32, 9.04], [5.57, 1.34, 3.81], [1.86, 2.08, 0.84], [1.82, 5.18, 1.85], [6.21, 10.21, 2.28], [3.84, 6.24, 5.61]], "Ta": [[7.64, 6.66, 6.75], [1.45, 0.21, 6.13], [7.96, 2.73, 0.27], [6.91, 2.06, 7.57]]}}, "density": {"method": "The volume that VASP's r²SCAN+rVV10 gave after the learned potential's quench.", "known_error": "It was 4% from the measured density (root mean square) in 45 oxide glasses and dense films.", "g_per_cm3": 7.47}, "thermal_conductivity": {"method": "Calculated by the harmonic theory of Allen and Feldman, in r²SCAN+rVV10 without spin, by our plane-wave PAW DFT code. That relaxed the cell's atoms again at its volume, to 0.003 eV/Å, and found its force constants by perturbation theory, at 500 eV and Γ. They were interpolated to 4×4×4 wavevectors, with the long-ranged forces of the Born charges. A mode's diffusivity sums its couplings to the others by the heat flux, and we gave that sum's delta function a Gaussian's standard deviation of 1.1 meV, which is four spacings of the lower half of the modes. The modes have Bose–Einstein statistics, and the structure is frozen at every temperature. Anharmonicity, the long free paths of sound waves, any electrons' heat and a film's interfaces are left out.", "known_error": "It usually reads low, and it failed its check on films. For about 55 bulk oxide glasses at room temperature, it gave a median 0.8 of the measured value, and 0.65 to 1.1 for eight in ten. About a quarter of those were measured as diffusivities, which we multiplied by our own heat capacities. For 19 oxide and nitride films the median was 0.8 too, but that range was 0.5 to 1.6, and it predicted the changes between one laboratory's films no better than assuming none. In–Zn and In–Ga–Zn oxides read 0.45 to 0.75, and no oxide of Hf or Zr could be checked. Other temperatures are nearly unchecked, and the cold values can be much lower still, as Si₃N₄'s was at 100 K.", "at_300_k_w_per_m_k": 0.853, "along_x_y_and_z_at_300_k_w_per_m_k": [0.9, 0.837, 0.823], "by_temperature_w_per_m_k": {"100 K": 0.404, "150 K": 0.566, "200 K": 0.691, "250 K": 0.784, "300 K": 0.853, "400 K": 0.942, "500 K": 0.993, "600 K": 1.02}}, "dielectric_response": {"method": "Perturbation theory in r²SCAN+rVV10 by our DFT code, on a shifted 2×2×2 mesh, with the ions' part from the harmonic modes at Γ. One soft mode can dominate that part in a cell.", "known_error": "These weren't themselves checked against measurements. In 356 oxide cells both constants were a median 2% above those of a method in VASP, whose static constant erred by about 25% against measured oxides. That one was 1.6 to 1.8 times too high for five of nine films with much La or Zr, and only 0.4 to 0.6 of the four highest measured constants, those of Nb₂O₅, SrTa₂O₆, LaLuO₃ and a bismuth borate.", "electronic_dielectric_constant": 4.77, "static_dielectric_constant": 23.0, "mean_born_charges_e": {"Hf": 5.29, "Nb": 6.14, "O": -2.54, "Ta": 6.2}}, "notes_on_the_results": {"remarks": ["1 of the 6 melts showed Bragg peaks at first, and ended amorphous only when cooled again, faster."]}, "run_times": ["r²SCAN+rVV10 relaxation, perturbation theory with a field and Allen–Feldman sums in our DFT code (104 atoms): 853 s on 16 vCPUs (AMD EPYC)."]}